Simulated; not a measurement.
{"formula": "La2PdAu", "space_group": "P2_1/m", "property": "optical response and colour of a metal", "method": {"name": "r²SCAN", "program": "dft", "known_error": "In our tests on 21 metals, its reflectance near 633 nm missed the measured one by 4 percentage points in the median, but by 19 to 28 in copper, TiN and AuAl₂, and in an earlier test by 38 in VN."}, "notes": ["The spectrum is that of independent particles, without local fields or spin–orbit coupling. The free electrons' damping isn't calculated, but taken as 0.1 eV. The transitions between bands are smeared by 0.1 eV, and their lifetimes, which would smooth peaks and dips, are left out.", "A reflectance is a flat surface's at normal incidence, and the colour is that of its mirror reflection in daylight. They and ε are means over polarisations. The film is free-standing and has that mean ε, and the sunlight is AM1.5G. The sphere is far smaller than the wavelength, and a value for a range is a mean over photon energy.", "r²SCAN puts the filled d bands of Au too high, so any transitions from them begin too low, in a true metal by some tenths of an eV. r²SCAN misplaces the f levels of La, so the transitions from or to them are unreliable.", "The lowest plasmon is taken as the first energy at which ε₁ rises through zero with an ε₂ under 2, or under 5 if that zero is sharp. The strongest peak of energy loss can lie far higher. Over 8 eV ε₁ often grazes zero, so the plasmon can be many eV wide, and another zero could have counted. Its energy hasn't been tested against measurement."], "structure": {"cell": {"a": 6.075, "b": 4.684, "c": 7.996, "beta": 110.05}, "sites": [["La", "2e", 0.2266, 0.25, 0.4356], ["La", "2e", 0.2342, 0.25, 0.9275], ["Pd", "2e", 0.6738, 0.25, 0.2943], ["Au", "2e", 0.6764, 0.25, 0.7932]], "relaxed_in": "r²SCAN", "starting_structure": "a calculated one from the Alexandria database"}, "values": {"unscreened_plasma_energy_of_free_electrons_eV": 4.24, "least_unscreened_plasma_energy_over_polarisations_eV": 3.92, "polarisation_of_plasmon_and_onset": "in the direction in which the crystal conducts best", "lowest_plasmon_eV": 11.77, "interband_onset_eV": null, "reflectance_percent": {"450 nm": 41, "550 nm": 46, "633 nm": 53, "650 nm": 54}, "permittivity_at_633_nm": {"ε1": -3.9, "ε2": 12}, "interband_ε2": {"0.5 eV": 48, "0.75 eV": 28, "1 eV": 24, "1.25 eV": 21, "1.5 eV": 17, "2 eV": 11, "3 eV": 9.0, "5 eV": 5.4}, "plasmonic_quality_−ε1/ε2_at_633_nm": 0.34, "colour_CIELAB": {"L*": 74, "a*": 5, "b*": 6, "C*": 8}, "sunlight_absorbed_by_an_opaque_piece_percent": 42, "daylight_through_a_10_nm_film_percent": 40, "width_of_hyperbolic_range_eV": 0.0, "absorption_of_a_small_sphere_in_water_um2_per_um3": {"400 to 700 nm": 24, "700 to 1350 nm": 7.1}, "mean_interband_ε2_from_800_to_2500_nm": 26}, "ground_state": {"method": "r²SCAN", "program": "dft", "energy_above_hull_meV_per_atom": 8, "magnetic_order": "none"}, "notes_on_the_results": {"notes": ["The free electrons' plasma energy is 4.24 eV (4.6 along b, 4.2 perpendicular to the bc plane and 3.9 along c). The plasmon is given for light polarised in the direction in which the crystal conducts best. That polarisation's ε₁ first rises through zero at 2.45 eV, but with an ε₂ of 9.2 that is too damped to count as a plasmon. The lowest zero that is sharp, or has little loss, is the plasmon at 11.77 eV.", "For light polarised in the direction in which the crystal conducts best, the ε₂ of the transitions between bands is already over 1 at 0.3 eV, the lowest energy that is looked at, so no onset is given. A clear window, in which it stays under 1 just above the plasmon, is looked for only where the plasmon lies under 5 eV.", "At 633 nm, depending on the polarisation, the reflectance runs from 46 to 56%, a contrast of 10 points.", "Between 0.5 and 5 eV, a small sphere of it in water absorbs with its most prominent peak at 4.88 eV, where its cross-section for each volume is 77 μm² per μm³ and ε is −1.5 + 4.9i for the polarisation that absorbs most. The sphere's plasmon needs ε₁ near −3.5 and a small ε₂.", "From 3.23 eV to 3.91 eV, ε₁ is negative for one polarisation and positive for another, and that is the widest of several such stretches. But to count as hyperbolic it has to be larger in size than ε₂ in both, and no such range is 0.05 eV wide. Within that stretch it comes nearest at 3.35 eV, where ε is −1.7 + 11i along c and 1.5 + 9.9i along b."]}, "run_times": {"this_property": ["r²SCAN single point with independent-particle optics (8 atoms, 294 k-points, 147-point k-mesh for the optics, 178 bands, k·p interpolation between the k-points): 3.7 min on 4 vCPUs (AMD EPYC)."]}}